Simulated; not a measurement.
{"material": "I4₁/amd ZrSiO₄(110) on Fm-3m TiN(100)", "what": "A dielectric film's permittivity, and the inverse capacitance of its ideal interface, calculated in r²SCAN+rVV10", "check_against_measurements": "The interface capacitance from this method failed its check against measurements, so it is only an ideal, abrupt interface's and shouldn't be taken for a real device's. On six measured capacitors it did worse than guessing, being about 60 m²/F too low for two of amorphous Al₂O₃, for which sapphire stood in, and from 7 too low to 9 too high for the others. The permittivities were far better than guessing, but also missed the bars that were set beforehand: the static one through a few crystals with soft modes, and the electronic one narrowly.", "cell": {"method": "Both lattices are from r²SCAN+rVV10 in VASP, and the electrode is strained to fit the film. This is the pair's smallest fit, whose faces needn't be those that would grow. The learned potential PET-MAD, with D3's dispersion, relaxed 32 placings and chose the endings and how the two lie. r²SCAN+rVV10 in our DFT code then relaxed the stack to 0.01 eV/Å, within any symmetry that it nearly had, and with the electrode's last 3 Å held where that potential left it. The DFT runs have no spin. It wasn't searched for unstable modes, and nothing tests whether the two would react.", "film": {"bulk_lattice_lengths_A": [6.605, 6.605, 5.99], "atoms": 120, "thickness_between_outer_atoms_A": 22.8, "plane_at_the_interface_before_relaxing": "4 O"}, "electrode": {"bulk_lattice_lengths_A": [4.233, 4.233, 4.233], "atoms": 60, "thickness_between_outer_atoms_A": 8.6, "plane_at_the_interface_before_relaxing": "6 Ti and 6 N", "strain_in_the_plane": "+4.0% and +0.1%"}, "shortest_distance_across": "2.13 Å, from the electrode's Ti to the film's O"}, "definitions": "The permittivity is along the film's normal. For a film of thickness t, 1/C per area is t/(ε ε₀) plus this one interface's inverse capacitance, and a capacitor's other interface adds its own. t counts from where the film would begin if all its atoms had the density of its middle, and each Å by which that plane is moved into the film adds 11.29/ε m²/F. A negative value only means that the film acts thinner than t. The added oxide thickness is the same quantity in Å of SiO₂. The electrode's imperfect screening is included. A small part of that, the Fermi level's rise within its bands, was worked out from its levels outside the program. Here t counts from 1.45 Å above the electrode's highest atom. Our DFT code's own output counts t from the input's dielectric_boundary, midway between the two sides, and lacks that small part, so it prints another value.", "with_relaxed_ions": {"method": "r²SCAN+rVV10, on 5×3 k-points with 0.15 eV of Gaussian smearing. A charged sheet over the film draws in 3×10¹² electrons per cm², and the values come from a straight line through the potential's change in the film. The ions relax in its field, at 0 K, with the film free along its normal and in shear but clamped in its plane. Constant forces cancel those that the first relaxation left.", "program": "Our DFT code (PAW, 500 eV)", "known_error": "The permittivity was a median of 4% from measurements at room temperature, on 39 crystals, but four of the five measured above 30 came out 18 to 110% too high. The inverse capacitance failed its check, and in trials on about 40 stacks a thicker film, a tighter relaxation or an electrode's finer k-mesh moved it by up to 0.8 m²/F, but for one that then fell into another structure.", "errors_from_the_lines_bend_and_any_leak_alone": {"permittivity": 0.009, "inverse_capacitance_m2_per_F": 0.008}, "static_permittivity": 12.5, "inverse_interface_capacitance_m2_per_F": -0.4, "added_oxide_thickness_A": -0.1}, "with_frozen_ions": {"method": "r²SCAN+rVV10, on 5×3 k-points with 0.15 eV of Gaussian smearing. A charged sheet over the film draws in 3×10¹² electrons per cm², and the values come from a straight line through the potential's change in the film. The ions are frozen.", "program": "Our DFT code (PAW, 500 eV)", "known_error": "The permittivity was 5% too high on average, against 36 measured crystals. This inverse capacitance wasn't compared with measurements. A k-mesh twice as fine moved it by up to 0.3 m²/F on ten electrodes. VASP repeated it within 0.5 on five of the six stacks that had a value in both codes.", "errors_from_the_lines_bend_and_any_leak_alone": {"permittivity": 0.008, "inverse_capacitance_m2_per_F": 0.07}, "electronic_permittivity": 3.83, "inverse_interface_capacitance_m2_per_F": -2.1, "added_oxide_thickness_A": -0.7}, "bulk_crystal": {"method": "The dielectric response of the film's bulk crystal in r²SCAN+rVV10, along the film's normal, at 0 K and in a fixed cell", "program": "our DFT code", "known_error": "Against measurements, the electronic value was 5% too high on average (41 crystals). The static one was a median of 5% off (43), but up to 60% too high where a mode is soft, and over three times too high in rutile.", "pressure_at_this_lattice_GPa": -0.2, "static_permittivity": 12.5, "electronic_permittivity": 3.83}, "structure": {"about": "As relaxed above. The first 120 atoms are the film's.", "cell_in_the_plane_A": [[3.233, 5.042], [-7.864, 5.042]], "symbols": "O O Zr Si O O O O Zr Si O O O O Zr Si O O O O Zr Si O O O O Zr Si O O O O Zr Si O O O O Zr Si O O O O Zr Si O O O O Zr Si O O O O Zr Si O O O O Zr Si O O O O Zr Si O O O O Zr Si O O O O Zr Si O O O O Zr Si O O O O Zr Si O O O O Zr Si O O O O Zr Si O O O O Zr Si O O O O Zr Si O O Ti N Ti N Ti N Ti N Ti N Ti N Ti N Ti N Ti N Ti N Ti N Ti N Ti N Ti N Ti N Ti N Ti N Ti N Ti N Ti N Ti N Ti N Ti N Ti N Ti N Ti N Ti N Ti N Ti N Ti N", "positions_A": "0.27 3.61 39.20; -4.90 6.47 39.20; -1.16 2.52 38.18; 0.46 5.04 38.41; -0.89 4.74 37.47; -3.74 5.34 37.47; -4.92 7.99 36.77; 0.29 2.10 36.77; -2.32 5.04 35.95; 1.62 2.52 35.92; 1.47 3.88 35.07; -6.11 6.20 35.07; -3.33 6.20 34.47; -1.30 3.89 34.47; 0.46 5.04 33.60; -1.16 2.52 33.60; -4.78 7.13 32.74; 0.14 2.96 32.74; -6.56 5.48 32.13; 1.93 4.60 32.13; 1.62 2.52 31.26; -2.32 5.04 31.27; -0.15 1.37 30.40; -4.49 8.72 30.40; 0.60 3.68 29.79; -5.23 6.41 29.79; -1.16 2.52 28.93; 0.45 5.04 28.93; -0.85 4.60 28.07; -3.78 5.48 28.07; -4.94 8.00 27.46; 0.31 2.08 27.46; -2.32 5.04 26.59; 1.62 2.52 26.60; 1.47 3.89 25.74; -6.10 6.20 25.74; -3.34 6.20 25.12; -1.30 3.88 25.12; -5.11 5.05 24.26; -1.15 2.52 24.26; -4.79 7.13 23.40; 0.16 2.96 23.40; -6.57 5.48 22.77; 1.93 4.61 22.77; 1.62 2.52 21.90; -2.32 5.04 21.96; -0.15 1.37 21.04; -4.48 8.71 21.04; 0.58 3.71 20.47; -5.21 6.37 20.47; -1.20 2.56 19.59; 0.41 5.06 19.58; -0.90 4.61 18.74; -3.74 5.47 18.74; -4.92 7.89 18.17; 0.28 2.19 18.17; -4.63 10.08 17.39; 1.62 2.52 17.28; 1.80 3.89 16.41; -6.43 6.19 16.41; -5.28 3.61 39.20; 0.64 6.47 39.20; -3.47 7.56 38.18; -5.09 5.04 38.41; -6.44 4.74 37.47; 1.80 5.34 37.47; -2.61 2.94 36.77; -2.02 7.14 36.77; 0.00 0.00 35.95; -0.70 7.56 35.92; -4.08 3.88 35.06; -0.56 6.20 35.06; -1.02 1.15 34.47; -3.61 8.93 34.47; -5.09 5.04 33.60; -3.48 7.56 33.60; -2.46 2.08 32.74; -2.17 8.00 32.74; -1.01 5.48 32.13; -3.62 4.60 32.13; -0.70 7.56 31.27; -4.63 10.08 31.26; -2.46 6.41 30.41; -2.17 3.67 30.41; -4.94 3.67 29.79; 0.31 6.41 29.79; -3.47 7.56 28.93; -5.09 5.04 28.93; -6.39 4.60 28.07; 1.76 5.48 28.07; -2.63 2.96 27.45; -2.00 7.12 27.45; -4.63 10.08 26.60; -0.70 7.56 26.59; -4.08 3.89 25.73; -0.55 6.19 25.73; -1.00 1.15 25.12; -3.63 8.93 25.12; 0.47 5.04 24.26; -3.49 7.57 24.26; -2.45 2.08 23.40; -2.18 8.00 23.40; -1.01 5.48 22.81; -3.63 4.60 22.81; -0.70 7.56 21.95; -4.63 10.08 21.90; -2.46 6.40 21.09; -2.18 3.68 21.09; -4.91 3.64 20.42; 0.28 6.44 20.42; -3.43 7.52 19.59; -5.05 5.02 19.58; -6.37 4.59 18.73; 1.74 5.49 18.73; -2.57 2.94 17.99; -2.06 7.15 17.99; -2.32 5.04 17.16; -0.70 7.56 17.16; -4.12 4.00 16.48; -0.51 6.08 16.48; -5.44 8.82 6.16; -6.55 4.20 6.00; -3.32 9.24 8.14; -5.44 8.82 8.13; 2.41 3.79 10.23; -3.32 9.24 10.24; -6.56 4.22 12.34; 2.42 3.78 12.32; 2.36 3.83 14.36; -3.32 9.20 14.48; -2.82 7.14 6.16; -3.93 2.52 6.00; -0.70 7.56 8.14; -2.82 7.14 8.13; -2.83 7.14 10.22; -0.70 7.56 10.22; -0.70 7.56 12.30; -2.83 7.14 12.33; -2.90 7.16 14.30; -0.70 7.56 14.30; -0.20 5.46 6.16; -1.31 0.84 6.00; 1.92 5.88 8.14; -0.20 5.46 8.13; -0.21 5.47 10.22; 1.92 5.89 10.24; 1.93 5.87 12.34; -0.20 5.47 12.35; -0.19 5.53 14.43; -1.31 0.89 14.48; -7.06 6.30 6.16; -4.94 6.72 6.00; -4.94 6.72 8.14; -7.06 6.30 8.13; -7.04 6.29 10.23; -4.94 6.72 10.23; -4.95 6.72 12.31; 0.81 1.26 12.32; -6.99 6.26 14.36; -4.91 6.72 14.36; -4.44 4.62 6.16; -2.32 5.04 6.00; -2.32 5.04 8.14; -4.44 4.62 8.13; -4.42 4.61 10.22; -2.32 5.04 10.26; -2.32 5.04 12.39; -4.43 4.62 12.35; -4.44 4.55 14.43; -2.32 5.04 14.64; -1.81 2.94 6.16; 0.30 3.36 6.00; 0.30 3.36 8.14; -1.81 2.94 8.13; -1.81 2.94 10.22; 0.30 3.37 10.23; 0.32 3.36 12.31; -1.80 2.95 12.33; -1.74 2.93 14.30; 0.28 3.36 14.36"}, "run_times": ["structure search with the learned potential PET-MAD and D3 (180 atoms): 391 s on 16 vCPUs (AMD EPYC).", "r²SCAN+rVV10 relaxation of the stack in our DFT code (180 atoms): 577 s on 16 vCPUs (AMD EPYC).", "r²SCAN+rVV10 gating of the stack with frozen ions in our DFT code (180 atoms): 699 s on 16 vCPUs (AMD EPYC).", "r²SCAN+rVV10 gating of the stack with relaxed ions in our DFT code (180 atoms): 1,522 s on 32 vCPUs (AMD EPYC).", "r²SCAN+rVV10 dielectric response of the bulk crystal in our DFT code (12 atoms): 70 s on 16 vCPUs (Intel Xeon)."]}